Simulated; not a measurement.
{"title": "A matched pair for the selective deposition of Ru: Ru(PhEt)(Et-chd), with aniline as the inhibitor, on Cu(111) and on SiOCH", "precursor": "Ru(PhEt)(Et-chd) [(1-ethyl-1,4-cyclohexadiene)(ethylbenzene)ruthenium]", "inhibitor": "aniline", "co-reactant": "H₂ [hydrogen]", "series": ["Selective deposition: each precursor, after aniline, on two surfaces. The first is bare Cu(111), and the second is methylated amorphous SiO₂ (a model of SiOCH), with 2.8 Si–CH₃ and 1.4 OH per nm²", "Selective deposition: Ru(PhEt)(Et-chd) [(1-ethyl-1,4-cyclohexadiene)(ethylbenzene)ruthenium], after each inhibitor, on two surfaces. The first is bare Cu(111), and the second is methylated amorphous SiO₂ (a model of SiOCH), with 2.8 Si–CH₃ and 1.4 OH per nm²"], "method": "Plane-wave PAW DFT, on periodic slabs. Learned potentials quenched any glass and proposed the poses and paths, and r²SCAN+rVV10 refined the lowest, so it gives the structures, bond lengths and charges. The other functionals' energies are single points on those structures, with hybrids only where the slab has a gap. A lower pose or path may exist, and only a few sorts of first reaction were searched. On a layer those were up to three sorts at what is left of the surface, and one attack on the inhibitor.", "known_errors": "Such calculations failed our test of whether they predict a measured selectivity. A kinetic rule, which we fixed beforehand, turned their energies into a call of growth on one surface, on the other, or with no selectivity. It was right for 22 of 50 published cases (44%), where always saying “no selectivity” is right for 25. Of the 25 selective cases it got 6 and had 3 backwards, and it called 9 of the other 25 selective. Where all the functionals agreed it was right for 19 of 38. On 24 further cases it got 11, as does that same guess. This tests the slabs, the energies and that rule together, and says nothing of any one energy's accuracy. The simpler comparisons of rates that are given here weren't tested themselves, and neither they nor the methods' agreement should be read as a forecast of whether or where a film grows. Each surface is one small, ideal patch, which is taken to stay as it is. A rate is that of the most reactive site that was found, however scarce, so a face with few such sites can seem as reactive as one with many. Steps, grain boundaries, dirt, later reactions, the precursor's decomposition in the gas and the growth of nuclei are left out, so a ratio of first steps' rates isn't a film's selectivity. This method's transition states missed our check against measurements: r²SCAN+rVV10 put 18 of 19, mostly of small molecules on silicon and metals, lower against the gas than experiments do, and was off by 0.38 eV on average (76% of their mean size, or 3.7 decades in a rate at 250 °C), and rev-vdW-DF2 by 0.30 eV (59%). A second check judged r²SCAN+rVV10's mean errors by pass marks that we fixed beforehand. Its measurements are mostly of small molecules, and its desorptions mostly of weakly bound ones, near 200 K. The 55 free-energy barriers to desorption from metals were 22% off, mostly too high, which passes, but is no better than guessing one value for all (rev-vdW-DF2 was 30% off, mostly too low, and misses). Without Au and Ag r²SCAN+rVV10's error is 32%, which would miss. The 31 on bare oxides and graphite were 18% off, which passes (rev-vdW-DF2 was 29% off, and misses). The 20 prefactors of desorption were 1.5 decades off, mostly too high, which only just passes, but is no better than guessing one value for all. The 16 free-energy barriers to a first reaction on metals were 26% off, mostly too low, which misses (rev-vdW-DF2 was 26% off, mostly too low, and misses). The 14 free-energy barriers to a layer's decomposition on metals were 51% off, mostly too high, which misses, and is no better than guessing one value for all (rev-vdW-DF2 was 50% off, and misses). The worst was four times too high, in a perfect layer that left its fragments no free site, and 3 more layers gave no value. The 10 chances that a precursor reacts at a collision were 4.2 decades off, too high in 8, which misses, and is no better than guessing one value for all (rev-vdW-DF2 was 4.0 decades off, too high in 8, and misses). About half of those references are our estimates from the dose that saturates a face, whereas the calculation is for its best site. The 12 chances that H₂ or CH₄ reacts at a collision with a metal were 1.6 decades off, too high in 12, which passes (rev-vdW-DF2 was 1.0 decades off, too high in 10, and passes). The 43 full layers' densities were 27% off, which misses. On metals the outcome was right for 42 of 43 molecules that react on heating, and 18 of 27 that leave whole, which misses. Another 5 of its slowest cases hadn't ended. No rate was checked for a precursor of Mo, Ru or Hf, on a native oxide, or for any precursor on a layer. The SiOCH slab may not be in its lowest form. ", "definitions": "Energies are electronic ones, in eV, with no zero-point term. A binding energy, a top and a reaction energy count from the surface and the molecule apart, and are negative where they lie lower. A reaction's top is its highest saddle, or what stands in for one, and its products may lie higher still. Its barrier is that top above the whole molecule's bound state, as it's given. No barrier was searched between that state and the gas or a path's start, so the desorption barrier is taken as the binding's size. A reaction's values are those of the site where its path was followed, and its product may lie lower at another. A table of the fastest reaction's rates takes each method's own fastest at each temperature. But on a layer each reaction's way in from the gas was followed too, and gives the top where it's the harder step. A layer's loss counts from the intact layer, with any co-reactant apart. It's that of one of the better-held molecules, so a weaker one may go sooner, and the last ones later. A method that has no value for it is given r²SCAN+rVV10's in the fates. Those and the uptakes are a freshly dosed layer's, before any co-reactant. A star marks what is bound to the surface, and ·H a molecule or ligand that has taken up a hydrogen.", "rates": {"about": "Rates are by transition-state theory, from each named method's energies on r²SCAN+rVV10's structures, with a value for each temperature. The spread is the range of the methods' logarithms. rev-vdW-DF2 and optB88-vdW are close kin, so their agreement shows little. Gases are ideal, with their translation, rigid rotation, symmetry number and spin. Calculated vibrations are r²SCAN+rVV10's harmonic ones, of the whole molecule and of the surface's light atoms that it engages. A small imaginary one counts as real, and any under 50 cm⁻¹ is raised to that. Estimated vibrations come from a rule of ours, which turns a gas's rigid motions into soft vibrations and is fitted to calculated ones, so their prefactors are only typical ones. On 919 calculated states, most of them outside that fit, it misses the free energy's thermal part by 12% on average (about 13-fold in a rate at 280 °C), and by far more with bulky ligands, so it's shifted to match a like calculated state where there is one. For a bulky precursor that is bonded or reacting on an insulator's layer, that shift instead comes from fits of ours to how tightly its structure is held, made on about 4,000 calculated states. With each face left out in turn, they miss those states' thermal part by 5% on average (about threefold in a rate at 250 °C). They're less sure in the most crowded states, and at a top that is no saddle. On a conductor's layer the same fits are used, and are less sure, since they were made on insulators. They're corrected there by half of their mean miss on the clean face, for that precursor or else for others. Every site is taken to cover 0.2 nm², to match the calculated one, to ignore its neighbours and to trap each molecule that strikes it while it's empty. Desorption follows from that by detailed balance. “At once” marks a constant over kT/h, about 10¹³ s⁻¹, where this theory fails and no spread is given. A reaction's rate is how fast an unreacted site is converted for good, if that were its only reaction. A product can fall back until its by-product leaves, or until a further step uses it up, which is assumed to take a second. Only the time that a site spends unreacted is counted, so a rate can exceed that step's. A layer's group that leaves as a molecule counts as lost only once it's in the gas. An H atom that splits off an arriving molecule on a metal is assumed not to return. The rate includes the wait for a molecule, so it can't exceed the collisions, and methods that all reach that limit may still differ on the barrier. Tunnelling, other conformers and a weakly bound molecule's free gliding are left out, so the spread isn't the whole error. These are single steps on an ideal face, and not rates of growth.", "celsius": [150, 250, 350], "pressures_Pa": {"precursor": 10, "inhibitor": 100, "co-reactant": 100}}, "surfaces": {"Cu(111)": {"is": "bare Cu(111)", "work_function_eV": {"r²SCAN+rVV10": 4.94}}, "SiOCH": {"is": "methylated amorphous SiO₂ (a model of SiOCH), with 2.8 Si–CH₃ and 1.4 OH per nm²", "note": "This is one patch of 1.5 nm² of one glass, whose sites differ from each other and from other patches'. It has strained small rings, and hollows about 5 Å deep. Its methyls are all on top, where a real low-k film also has them inside, and often pores.", "slab's_band_edges_from_the_vacuum_eV": {"r²SCAN+rVV10": {"highest_filled": -7.73, "lowest_empty": -1.43}, "HSE06-D3(BJ)": {"highest_filled": -8.57, "lowest_empty": -1.24}}}}, "precursor_on_the_clean_surfaces": {"Cu(111)": {"whole_molecule": {"held_by": "no bond or hydrogen bond, going by distances", "shortest_distances_Å": {"its H to the face's Cu": 1.99}, "bader_charge_of_the_bound_molecule_e": 0.04, "binding_energy_eV": {"r²SCAN+rVV10": -1.29, "rev-vdW-DF2": -0.93, "optB88-vdW": -1.11, "spread": "0.36 eV (28%)"}, "vibrations": "calculated", "desorption": {"log10_prefactor_per_second_at_250_C": 17.7, "log10_rate_constant_per_second": {"r²SCAN+rVV10": [2.9, 5.8, 7.7], "rev-vdW-DF2": [7.2, 9.3, 10.6], "optB88-vdW": [5.1, 7.5, 9.1], "spread": [4.3, 3.5, 2.9]}}}, "fastest_reaction_by_r²SCAN+rVV10_at_250_C": {"equation": "Ru(PhEt)(Et-chd) → Ru(PhEt)* + Et-chd*", "doubts": ["Some of these results are doubtful; see the notes after them."], "sort": "scission of its Ru–Et-chd bond", "lengths_at_its_top_Å": {"Ru–C, parting": 2.18}, "bader_charge_of_the_gas's_atoms_at_its_end_e": 0.18, "reaction_energy_eV": {"r²SCAN+rVV10": -1.99, "rev-vdW-DF2": -1.41, "optB88-vdW": -1.74, "spread": "0.58 eV (29%)"}, "vibrations": "calculated", "log10_prefactor_per_second_at_250_C": 14.5, "notes_on_the_results": {"doubts": ["One of its bonds parts where no saddle was located, so its saddle is that of another stage.", "Its saddle is very loose, or another motion's."]}}, "other_reactions": [{"equation": "Ru(PhEt)(Et-chd) → Ru(Et-chd)* + PhEt*", "doubts": ["Some of these results are doubtful; see the notes after them."], "r²SCAN+rVV10": {"reaction_energy_eV": -1.65}, "notes_on_the_results": {"doubts": ["Its saddle is very loose, or another motion's."]}}, {"equation": "Ru(PhEt)(Et-chd) → C₁₆H₂₁Ru* + H*, by C–H scission", "doubts": ["Some of these results are doubtful; see the notes after them."], "r²SCAN+rVV10": {"reaction_energy_eV": -0.73}, "notes_on_the_results": {"doubts": ["Another proposed path, which might be lower, came to nothing in DFT."]}}, {"equation": "Ru(PhEt)(Et-chd) → RuC₈H₁₂* + C₈H₁₀*", "doubts": ["Its top is the highest structure on the lowest way through all that DFT's search calculated, and may be no true saddle.", "Some of these results are doubtful; see the notes after them."], "r²SCAN+rVV10": {"reaction_energy_eV": -1.7}, "notes_on_the_results": {"doubts": ["Its reaction energy is that of a lower form of the product, to which no way was calculated."]}}]}}, "inhibitor_on_the_clean_surfaces": {"Cu(111)": {"cell": "0.88 nm², 64 atoms before the gas, 4×4 k-points and 510 eV", "whole_molecule": {"held_by": "1 bond between its N and the face's Cu", "shortest_distances_Å": {"its N to the face's Cu": 2.21}, "bader_charge_of_the_bound_molecule_e": 0.06, "binding_energy_eV": {"r²SCAN+rVV10": -1.18, "rev-vdW-DF2": -0.86, "optB88-vdW": -0.96, "spread": "0.32 eV (27%)"}, "vibrations": "calculated", "desorption": {"log10_prefactor_per_second_at_250_C": 17.2, "log10_rate_constant_per_second": {"r²SCAN+rVV10": [4.3, 6.8, 8.4], "rev-vdW-DF2": [8.1, 9.8, 11.0], "optB88-vdW": [6.9, 8.9, 10.2], "spread": [3.8, 3.0, 2.6]}}}, "fastest_reaction_by_r²SCAN+rVV10_at_250_C": {"equation": "aniline → NHPh* + H*, by N–H scission", "doubts": ["Some of these results are doubtful; see the notes after them."], "sort": "scission of its N–H bond", "lengths_at_its_top_Å": {"N–H, parting": 1.62}, "bader_charge_of_the_gas's_atoms_at_its_end_e": -0.78, "vibrations": "calculated", "log10_prefactor_per_second_at_250_C": 12.5, "notes_on_the_results": {"doubts": ["By r²SCAN+rVV10 at 250 °C its H could return within a second, so its rate holds only if that H is carried off.", "Its reaction energy is that of a lower form of the product, to which no way was calculated."]}}, "other_reactions": [{"equation": "aniline → C₆H₆N* + H*, by C–H scission"}]}, "SiOCH": {"cell": "1.45 nm², 109 atoms before the gas, 1×1 k-points and 540 eV", "whole_molecule": {"held_by": "1 hydrogen bond between its N and the face's H and 1 hydrogen bond between its H and the face's O", "shortest_distances_Å": {"its N to the face's H": 1.87, "its H to the face's O": 2.24}, "bader_charge_of_the_bound_molecule_e": 0.06, "binding_energy_eV": {"r²SCAN+rVV10": -0.93, "rev-vdW-DF2": -0.91, "optB88-vdW": -1.13, "HSE06-D3(BJ)": -1.05, "ωB97M-V": -0.98, "spread": "0.22 eV (24%)"}, "vibrations": "calculated", "desorption": {"log10_prefactor_per_second_at_250_C": 17.6, "log10_rate_constant_per_second": {"r²SCAN+rVV10": [7.8, 9.7, 10.9], "rev-vdW-DF2": [8.1, 9.9, 11.1], "optB88-vdW": [5.4, 7.8, 9.3], "HSE06-D3(BJ)": [6.3, 8.5, 9.9], "ωB97M-V": [7.2, 9.2, 10.5], "spread": [2.7, 2.1, 1.8]}}}, "fastest_reaction_by_r²SCAN+rVV10_at_250_C": {"equation": "aniline → NHPh* + H*, by N–H scission, opening one of the face's Si–O bonds", "doubts": ["Some of these results are doubtful; see the notes after them."], "sort": "scission of its N–H bond", "lengths_at_its_top_Å": {"N–H, parting": 1.48, "O–Si, parting": 1.95, "H–O, forming": 1.08, "N–Si, forming": 1.84}, "bader_charge_of_the_gas's_atoms_at_its_end_e": -0.11, "vibrations": "calculated", "log10_prefactor_per_second_at_250_C": 12.2, "notes_on_the_results": {"doubts": ["By r²SCAN+rVV10 at 250 °C its product mostly falls back, so its rate rests on the assumed further step, and would be higher if that is quicker."]}}, "other_reactions": [{"equation": "OH* + aniline → NHPh* + H₂O", "r²SCAN+rVV10": {"reaction_energy_with_the_by_product_in_the_gas_eV": 0.24}}]}}, "inhibitor_layers": {"Cu(111)": {"form": "a layer of C₆H₆N from aniline, held by N–Cu bonds (aniline → C₆H₆N* + ½ H₂)", "height_Å": 6.4, "bonds_to_the_face": {"N–Cu": {"for_each_molecule": 2.0, "mean_Å": 2.04}}, "share_of_the_face_hidden_from_above": 1.0, "widest_opening_from_above_Å": 0.1, "widest_opening_with_one_missing_Å": 1.8, "energy_of_adding_the_first_eV": {"r²SCAN+rVV10": -0.46, "rev-vdW-DF2": -0.1, "optB88-vdW": -0.18, "spread": "0.36 eV (78%)"}, "notes_on_the_results": {"doubts": ["At 200 °C, with the inhibitor at 100 Pa and what it gives off at 0.1 Pa, this layer's free energy is about 1.2 eV a cell above that of the clean face, by r²SCAN+rVV10 and a lone molecule's thermal terms. So it would fill only with more of the inhibitor, or less of that gas."]}}, "SiOCH": {"form": "a layer of C₆H₆N and H from aniline, held by N–Si bonds, in which each molecule has opened one of the face's own bonds (aniline → C₆H₆N* + H*)", "doubts": ["Some of these results are doubtful; see the notes after them."], "height_Å": 5.3, "bonds_to_the_face": {"N–Si": {"for_each_molecule": 1.0, "mean_Å": 1.73}}, "hydrogen_bonds": {"the face's O–H to its N": {"for_each_molecule": 0.2, "mean_Å": 1.81}}, "share_of_the_face_hidden_from_above": 0.88, "widest_opening_from_above_Å": 2.2, "widest_opening_with_one_missing_Å": 3.1, "face's_protons_left_in_the_cell": {"O–H": 8}, "energy_of_adding_the_first_eV": {"r²SCAN+rVV10": -0.95, "rev-vdW-DF2": -0.88, "optB88-vdW": -1.04, "HSE06-D3(BJ)": -1.04, "ωB97M-V": -0.98, "spread": "0.16 eV (17%)"}, "notes_on_the_results": {"doubts": ["By r²SCAN+rVV10 this form wouldn't be taken up in 100 s at 100 Pa and then stay for a second, between 100 and 300 °C, so the layer may not form.", "Its first molecule's energy is -0.95 eV in r²SCAN+rVV10, where the separate calculation of its reactions on the clean face gave -0.54, at another site or in another pose or cell.", "The layer with a hole lies 0.5 eV above the best packing of as many molecules, and one of its face's atoms is 3.3 Å from its place on the clean face. So the hole may be more reactive than a site that was never filled."]}}}, "precursor_on_a_full_layer": {"Cu(111)": {"note": "These take the layer as given, though r²SCAN+rVV10 doesn't show it to stay at 350 °C.", "not_searched": ["No attack on the inhibitor was searched, since none of the usual sorts suits it and this precursor.", "The clean face's reaction Ru(PhEt)(Et-chd) → RuC₈H₁₂* + C₈H₁₀* wasn't searched here.", "The clean face's reaction Ru(PhEt)(Et-chd) → C₁₆H₂₁Ru* + H*, by C–H scission wasn't searched here."], "whole_molecule": {"held_by": "no bond or hydrogen bond, going by distances", "shortest_distances_Å": {"its H to an inhibitor's H": 2.15}, "height_of_its_Ru_above_the_undisturbed_layer's_highest_heavy_atom_Å": 4.1, "bader_charge_of_the_bound_molecule_e": 0.02, "binding_energy_eV": {"r²SCAN+rVV10": -0.68, "rev-vdW-DF2": -0.63, "optB88-vdW": -0.92, "spread": "0.29 eV (43%)"}, "vibrations": "estimated", "desorption": {"log10_rate_constant_per_second": {"r²SCAN+rVV10": [12.3, "at once", "at once"], "rev-vdW-DF2": ["at once", "at once", "at once"], "optB88-vdW": [9.4, 11.3, 12.5]}}}}, "SiOCH": "It wasn't calculated, since this layer isn't shown to stay at any of these temperatures, by any of the methods."}, "precursor_on_a_layer_with_one_molecule_missing": {"Cu(111)": "Its search failed, or found no lasting reaction though the full layer's did, so no value is given.", "SiOCH": "It wasn't calculated, since this layer isn't shown to stay at any of these temperatures, by any of the methods."}, "comparison": {"about": "These are calculated steps on ideal slabs, and no forecast of whether or where a film grows, even where the methods agree. A rule that we built on such steps called 22 of 50 published cases of selective deposition rightly (44%), where always saying “no selectivity” gets 25. What follows comes from the same states as the rates above. The precursor's uptake is how often an empty site gains it for at least a second. Where the bound molecule stays that long, every collision is assumed to count, less any that a calculated saddle before that state turns back. Otherwise it's the collisions times the chance of its likeliest reaction that leaves its central atom there. It has a range where a product can fall back or carry that atom off, or where the whole molecule, if it ignored its neighbours, would fill most sites but leaves within a second, as the further step that uses that state up takes a second or no time. Where r²SCAN+rVV10 has a by-product leave within that second, its calculated exit is the further step, and gives no range. By our own criterion the inhibitor stays where a lone molecule takes the layer's form within 100 s at 100 Pa, and then can't return to the gas within a second. A form that loses an H to a metal, or an acidic one to a bare metallic nitride's N or a metal's adsorbed O (whose hop to the metal is assumed), stays instead unless it's over 0.2 eV uphill in free energy, with that H adsorbed or gone as H₂ at 0.1 Pa, and always where we lack the H's energy. The layer is then taken to be complete, unless heat removes one of its molecules, or takes one over the top of a scission on a metal (other than a β hydrogen's), within a second, which may only thin it, and the precursor then has no rate. Nor has it where a form that wouldn't last crosses such a top, or loses one of two fragments other than H, sooner than it returns to the gas. Otherwise, where no form stays the surface is taken to be clean, though a few molecules may still break there, and where only another form does, whose layer wasn't calculated, the precursor has no rate. A layer is full by our own cut-off on what a further molecule gains, and a missing molecule's site is as it was before the inhibitor came. Further bonds, cross-links and reactions of a molecule's leftover ligands are left out, and only a few sorts of loss were searched. A form that has given off a by-product is assumed not to return, though on a hydroxylated oxide it might, by taking a neighbouring OH's proton.", "the_inhibitor's_fate": {"Cu(111)": {"note": "These leave out its decomposition, which has no calculated rate.", "r²SCAN+rVV10": ["stays but may not fill its layer", "stays only if its by-product can't return", "doesn't stay"], "rev-vdW-DF2": ["doesn't stay", "doesn't stay", "doesn't stay"], "optB88-vdW": ["doesn't stay", "doesn't stay", "doesn't stay"]}, "SiOCH": {"r²SCAN+rVV10": ["doesn't stay by the paths that were found", "doesn't stay by the paths that were found", "doesn't stay"], "rev-vdW-DF2": ["doesn't stay by the paths that were found", "doesn't stay by the paths that were found", "doesn't stay"], "optB88-vdW": ["doesn't stay by the paths that were found", "doesn't stay by the paths that were found", "doesn't stay"], "HSE06-D3(BJ)": ["doesn't stay by the paths that were found", "doesn't stay by the paths that were found", "doesn't stay"], "ωB97M-V": ["doesn't stay by the paths that were found", "doesn't stay by the paths that were found", "doesn't stay"]}}, "log10_of_the_precursor's_uptake_on_Cu(111)_over_that_on_SiOCH": {"without the inhibitor": {"r²SCAN+rVV10": ["11.5 to 13.6", "10.0 to 14.1", "8.8 to 14.5"], "rev-vdW-DF2": ["8.1 to 10.7", "6.4 to 11.0", "5.4 to 11.5"], "optB88-vdW": ["7.3 to 9.3", "6.5 to 10.7", "5.1 to 10.8"], "spread": [4.3, 3.6, 3.7]}}, "at_250_C": {"the inhibitor": "By r²SCAN+rVV10, on Cu(111) the inhibitor stays only if its by-product can't return, and on SiOCH it doesn't stay by the paths that were found. On Cu(111) the layer's form lasts only if the H that it loses is carried off. On Cu(111) the full layer's free energy is about 1.7 eV a cell above that of the clean face, with its by-product at 0.1 Pa, so it may not fill. On Cu(111) no rate is given for the layer's loss by heat or H₂. By rev-vdW-DF2 and optB88-vdW, on Cu(111) it doesn't stay.", "without the inhibitor": "By r²SCAN+rVV10, on Cu(111) the precursor is taken up by reacting (Ru(PhEt)(Et-chd) → Ru(PhEt)* + Et-chd*), at about 10^3 s⁻¹. On Cu(111) part of that reaction's way has no calculated top, so the rate may be too high. On SiOCH the precursor is taken up by reacting (O–H* + Ru(PhEt)(Et-chd) → O–Ru(PhEt)(Et-chd·H)* (one of its paths)), at under 10^-10 s⁻¹, or at about 10^-7 s⁻¹ if the product of another path (O–H* + Ru(PhEt)(Et-chd) → O–Ru(Et-chd)(PhEt·H)*), which can fall back, is used up at once. On SiOCH that reaction may have an easier way than the one that is given, so the rate may be too low. On SiOCH the uptake leaves out one more reaction, which has no sound top, and is probably slower. Its calculated uptake is at least tenfold faster on Cu(111) by all 3 methods."}}, "run_times": {"about": "Measured hours of all the calculations that this pair draws on, most of which other records share. A card is a GPU.", "programs": ["dft", "dft", "PET-MAD-S 1.6.0", "dft-python", "simple-dftd3 1.7"], "r²SCAN+rVV10": {"core_hours": 3637.36, "card_hours": 0.97}, "rev-vdW-DF2": {"core_hours": 334.25}, "optB88-vdW": {"core_hours": 418.19}, "HSE06-D3(BJ)": {"core_hours": 0.15, "card_hours": 0.14}, "ωB97M-V": {"core_hours": 0.36, "card_hours": 0.31}, "searches, and other runs": {"core_hours": 1005.55, "card_hours": 0.32}}}